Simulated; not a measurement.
{"formula": "Sr3(BO3)As", "space_group": "P6_3/mmc", "property": "lattice thermal conductivity", "of": {"temperature_K": 600}, "method": {"name": "the phonons' Boltzmann equation with three-phonon, four-phonon and isotope scattering, and wave-like tunnelling between branches, on forces from r²SCAN", "program": "The DFT code, phono3py 4.13 and FourPhonon 1.3, with our own scripts for the force constants", "known_error": "In our test of r²SCAN near 300 K on 7 crystals with such strongly damped phonons, it was typically a factor of 1.4 from the measured value, and mostly too low."}, "notes": ["The crystal is taken as perfectly ordered, and any mixing of its elements on one kind of site, as in a solid solution, would usually lower the conductivity, and greatly if their masses differ widely.", "The conductivity is a mean over directions, for the perfect lattice as it is at 0 K, whether or not that survives to this temperature.", "The force constants were fitted to the forces in 54 randomly displaced supercells, with Born charges found by perturbation theory with r²SCAN.", "The strongest bonds set the cubic forces' share, which says little of a loosely held atom.", "The carriers' medians are weighted by the heat that each mode carries, and that of the free path needn't be the product of the other two. These medians follow whichever modes still carry the heat, so more scattering can raise them.", "Branches are counted from the lowest at each wavevector.", "The phonons' mesh has 405 wavevectors, and a listed mode's share of the heat is that of all its equivalent wavevectors together. The modes nearest Γ also stand for the longer waves that the mesh misses, so their shares, and those of the lowest frequencies, depend on the mesh.", "Tunnelling between branches is in the conductivity, and is left out of the shares of the heat and of the medians.", "An element's sites are numbered in the order in which the structure lists them.", "Wavevectors q are in the reciprocal axes of the conventional cell.", "The remaining notes are on the crystal's structure and ground state.", "The gap in r²SCAN is typically 20 to 30% too narrow, by our tests."], "caution": "Some of these results are doubtful; see the notes after them.", "structure": {"cell": {"a": 5.282, "c": 12.999}, "sites": [["Sr", "2b", 0, 0, 0.25], ["Sr", "4f", "1/3", "2/3", 0.6037], ["B", "2c", "1/3", "2/3", 0.25], ["As", "2a", 0, 0, 0], ["O", "6h", 0.4841, 0.9682, 0.25]], "relaxed_in": "r²SCAN", "starting_structure": "a calculated one, made by putting other elements into a structure from the Materials Project or the Crystallography Open Database and relaxing it with the learned potential PET-OMat"}, "values": {"conductivity_W_per_m_K": 1.5, "conductivity_by_axis_W_per_m_K": {"a": 1.6, "b": 1.6, "c": 1.3}, "isotopically_pure_conductivity_W_per_m_K": 1.5, "conductivity_in_100_nm_grains_W_per_m_K": 1.3, "conductivity_by_axis_within_one_100_nm_grain_W_per_m_K": {"a": 1.4, "b": 1.4, "c": 1.1}, "frequency_below_which_heat_is_carried_in_100_nm_grains_cm-1": {"50%": 61, "90%": 211}, "percent_of_heat_by_the_lowest_three_branches_in_100_nm_grains": 48, "lattice_thermal_diffusivity_mm2_per_s": 0.76, "isochoric_heat_capacity_MJ_per_m3_K": 1.92, "heat_carriers": {"median_free_path_nm": 9.9, "median_speed_km_per_s": 2.5, "median_lifetime_ps": 4.1, "percent_of_heat_capacity_that_carries_half_the_heat": 1.2}, "frequency_below_which_heat_is_carried_cm-1": {"50%": 58, "90%": 183}, "percent_of_heat_by_frequency_cm-1": {"0 to 50": 46, "50 to 100": 31, "100 to 150": 9, "150 to 200": 4, "200 to 250": 4, "250 to 300": 2, "over 300": 3}, "percent_of_heat_by_branch": {"1": 17, "2": 17, "3": 19, "4": 6, "5": 11, "6": 4, "7 to 48": 27}, "modes_that_carry_the_most_heat": [{"branch": 3, "at": "q = (1/9, 0, 1/5)", "equivalent_wavevectors": 12, "frequency_cm-1": 50, "speed_km_per_s": 4.9, "lifetime_ps": 5.7, "percent_of_heat": 6.9}, {"branch": 3, "at": "q = (1/9, 0, 0)", "equivalent_wavevectors": 6, "frequency_cm-1": 45, "speed_km_per_s": 5.1, "lifetime_ps": 5.5, "percent_of_heat": 4.7}, {"branch": 2, "at": "q = (1/9, 0, 1/5)", "equivalent_wavevectors": 12, "frequency_cm-1": 31, "speed_km_per_s": 3.1, "lifetime_ps": 8.3, "percent_of_heat": 4.2}, {"branch": 5, "at": "q = (1/9, 0, 2/5)", "equivalent_wavevectors": 12, "frequency_cm-1": 61, "speed_km_per_s": 4.2, "lifetime_ps": 5.2, "percent_of_heat": 3.7}, {"branch": 1, "at": "q = (1/9, 0, 0)", "equivalent_wavevectors": 6, "frequency_cm-1": 22, "speed_km_per_s": 2.7, "lifetime_ps": 15, "percent_of_heat": 3.6}, {"branch": 1, "at": "q = (1/9, 0, 1/5)", "equivalent_wavevectors": 12, "frequency_cm-1": 27, "speed_km_per_s": 2.7, "lifetime_ps": 9.1, "percent_of_heat": 3.4}, {"branch": 2, "at": "q = (1/9, 0, 0)", "equivalent_wavevectors": 6, "frequency_cm-1": 28, "speed_km_per_s": 3.3, "lifetime_ps": 7.5, "percent_of_heat": 2.6}, {"branch": 2, "at": "q = (1/9, 0, 2/5)", "equivalent_wavevectors": 12, "frequency_cm-1": 40, "speed_km_per_s": 2.9, "lifetime_ps": 7.1, "percent_of_heat": 2.4}], "heat_capacity_weighted_anharmonic_linewidth_percent_of_frequency": 5.0, "that_linewidth_without_four_phonon_scattering_percent": 2.9, "cubic_forces_at_classical_thermal_displacements_percent_of_harmonic": 20, "four_phonon_percent_of_heat_carrying_phonons_scattering": 14, "tunnelling_percent_of_conductivity": 15}, "ground_state": {"method": "r²SCAN", "program": "dft", "energy_above_hull_meV_per_atom": 0, "magnetic_order": "none"}, "notes_on_the_results": {"notes": ["The conductivity would be 23% higher without four-phonon scattering, and unchanged in the relaxation-time approximation.", "Our own correction for the longest sound waves, which phono3py's mesh samples poorly, gives 11% of the conductivity.", "The grains' walls are taken to scatter every phonon. The conductivity in grains includes 0.22 W/(m K) of tunnelling, which was calculated again with the walls' scattering added to the modes' widths. The values by axis within one grain include tunnelling.", "Tunnelling isn't calculated again for the mean values without four-phonon scattering and with one isotope of each element, but is held at 0.22 W/(m K).", "By the fitted force constants, the lowest optical mode at Γ is 62 cm⁻¹, moving the atoms mostly perpendicular to c, with 80% of its kinetic energy on Sr (46% on Sr2 and 35% on Sr1) and 16% on O; and the lowest mode of the waves that double the cell, at A, is 35 cm⁻¹, moving the atoms mostly perpendicular to c, with 67% of its kinetic energy on Sr (44% on Sr2 and 23% on Sr1), 18% on As and 12% on O. Under 40 cm⁻¹ the fit can be off by tens of cm⁻¹, and can hide a weak instability. A mode can be low because its atoms are heavy, so these shares needn't show which atom is held most loosely.", "At 600 K its phonons are strongly damped. Heat then also shifts their frequencies, which is left out, and can change the value by a third or more.", "A separate calculation of its harmonic spectrum, by frozen waves, found no imaginary mode at its own wavevectors."]}, "run_times": {"this_property": ["Drawing of randomly displaced supercells: 1 s on 4 vCPUs (AMD EPYC).", "r²SCAN single point, 40 runs: from 9 s (80 atoms, 2 k-points) to 23 s (80 atoms, 2×2×2 k-mesh) on 16 vCPUs (AMD EPYC), summing to 8.5 min.", "r²SCAN single point, 18 runs: from 14 s (48 atoms, 3 k-points) to 34 s (64 atoms, 3 k-points) on 4 vCPUs (AMD EPYC), summing to 6.5 min.", "r²SCAN DFPT permittivity and Born charges with their ground state (16 atoms, 75 k-points, further k-points of its own for the field's response): 26 s on 16 vCPUs (AMD EPYC).", "phono3py and FourPhonon, phonon Boltzmann transport with three-phonon scattering and randomly sampled four-phonon processes, after a fit of force constants to given forces (16 atoms, 405 three-phonon q-points): 1.8 min on 16 vCPUs (AMD EPYC).", "Together these used 3.3 vCPU-hours."]}}